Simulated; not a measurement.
{"formula": "K2SbCl5", "space_group": "P2_1/c", "property": "effective masses", "method": {"name": "r²SCAN+rVV10 without spin–orbit coupling or phonons, as the bare bands' conductivity masses, averaged over each edge's carriers at 300 K", "program": "The DFT code and BoltzTraP2 26.3.1", "known_error": "We have no test on bands as narrow as its holes', whose masses depend strongly on the functional, and whose real carriers often hop as small polarons, while in our tests the electrons' masses of 12 semiconductors were 8% off HSE06's."}, "notes": ["A carrier's mass is the harmonic mean over directions.", "The distance to the next band is the least at one k-point, among the states within 0.1 eV of the edge.", "Spin–orbit coupling on its heavy atoms can change the masses markedly.", "Coordinates of k are in the reciprocal axes of the conventional cell.", "The remaining notes are on the crystal's structure and ground state.", "The gap of a halide in r²SCAN+rVV10 is typically 25 to 35% too narrow, by our tests."], "structure": {"cell": {"a": 8.833, "b": 12.242, "c": 8.819, "beta": 110.81}, "sites": [["K", "4e", 0.1223, 0.1267, 0.1565], ["K", "4e", 0.3163, 0.6738, 0.9107], ["Sb", "4e", 0.3177, 0.0074, 0.7998], ["Cl", "4e", 0.0791, 0.1387, 0.7877], ["Cl", "4e", 0.1116, 0.6181, 0.1417], ["Cl", "4e", 0.2594, 0.5953, 0.5525], ["Cl", "4e", 0.3288, 0.0769, 0.5326], ["Cl", "4e", 0.4855, 0.1547, 0.2017]], "relaxed_in": "r²SCAN+rVV10", "starting_structure": "a calculated one from the Materials Project"}, "values": {"electron_mass_mₑ": 2.0, "electron_masses_by_direction_mₑ": {"at 9° from the normal to the bc plane": 1.1, "along b": 2.1, "at 9° from c": 5.8}, "electron_density_of_states_mass_mₑ": 3.3, "effective_density_of_conduction_states_at_300_K_per_cm3": 1.5e+20, "conduction_bottom_at": "near k = (0.33, 0, 0.33)", "distance_to_the_next_conduction_band_eV": 0.05, "hole_mass_mₑ": 5.0, "hole_masses_by_direction_mₑ": {"at 6° from a": 2.0, "at 6° from the normal to the ab plane": 16, "along b": 24}, "hole_density_of_states_mass_mₑ": 7.3, "effective_density_of_valence_states_at_300_K_per_cm3": 5e+20, "valence_top_at": "near k = (0.51, 0, −0.38)", "distance_to_the_next_valence_band_eV": 0.0}, "ground_state": {"method": "r²SCAN+rVV10", "program": "dft", "energy_above_hull_meV_per_atom": 0, "magnetic_order": "none"}, "run_times": {"this_property": ["r²SCAN+rVV10 single point with band energies, 7 runs (32 atoms, 12 k-points): from 10 s (bands at 2 k-points) to 1.8 min (bands at 320 k-points) on 16 vCPUs (AMD EPYC), summing to 7.3 min.", "BoltzTraP2, band interpolation and Boltzmann transport (32 atoms, 8 bands, 558 irreducible k-points): 13 s on 4 vCPUs (Intel Xeon).", "Together these used 2.0 vCPU-hours."]}}